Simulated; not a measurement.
{"property": "capture of carriers at a defect's level", "host": "wurtzite AlN", "formula": "AlN", "space_group": "P6_3mc", "defect": "Ge on a site of Al next to Zr on a site of Al", "symbol": "Ge_Al–Zr_Al", "level": "(+2/+1)", "series": ["Capture at the levels of Ge_Al–Zr_Al in wurtzite AlN", "Capture at the (+2/+1) level of Ge_Al in wurtzite AlN, alone and with a neighbouring defect", "Capture at the (+2/+1) level of Zr_Al in wurtzite AlN, alone and with a neighbouring defect"], "method": "Every value is calculated by DFT, and not measured, in our plane-wave PAW DFT code. Each is under its method's name: the screened hybrid HSE06; DD-r²SCAN, which is r²SCAN with a share of 1/ε∞ = 0.236 of unscreened exact exchange; the middle-range hybrid HISS; or plain r²SCAN, whose gap is too narrow. The cell has 160 sites, on r²SCAN's lattice, with one mean-value k-point and smooth cutoffs centred on 480 eV (HSE06 and HISS) and 510 eV (DD-r²SCAN and r²SCAN). Each charge's start came from a search of many sites, shapes and spins in r²SCAN and HSE06, on an earlier build. HSE06 relaxed those starts. To find two states that a downhill path joins, one charge's structure is then given the other charge and relaxed. Each method relaxed both states at those spins, and followed each along the line through the minima, with closed shells kept unpolarised. Lower electronic states were searched for at both minima's structures, and not at the other points. The points take a looser SCF tolerance than the default, which moved a test's energy by under 0.2 meV. Where the carrier leaves its orbital on the defect, the difference of the two curves is extended as a straight line. Levels have Kumagai and Oba's correction (Phys. Rev. B 89, 195205), and count from that method's own band edges. The ions beyond the cell are added, as a second vibration that a point charge displaces, to the relaxation energies, Huang–Rhys factors, light, barriers and cross-sections. Cross-sections follow Alkauskas, Yan and Van de Walle (Phys. Rev. B 90, 075202), on each method's anharmonic curves. All take HSE06's electron–phonon coupling with the bands within 26 meV of the edge, uncorrected for the cell's charge, and a point charge's Sommerfeld factor at HSE06's harmonic mean mass. That analysis is by our own code. There is no spin–orbit coupling, dispersion term, vibrational entropy or narrowing of the gap by vibrations.", "lab_check": {"result": "This kind missed most of the marks that were set before it was compared with measurements. Only its levels passed. The figures are HSE06's, mostly for Si, Ge and GaN, and no gate oxide or silicon nitride was checked.", "levels": "Passed in HSE06 and DD-r²SCAN, and missed in the other two. 55 of 57 were found, and missed by 0.13 eV on average (10% of the gap), and by up to 0.67. DD-r²SCAN's missed by 0.13, HISS's by 0.18 and r²SCAN's by 0.28. Differences within a host missed by 0.14 eV, which is 90% of their mean size, though those over 0.2 eV had the right sign in 93% of pairs. The only three in oxides (Ga₂O₃ and ZnO) were all about 0.4 eV too shallow (34 to 71% of their depth). HSE06's gaps of GaN and AlN are 8% too narrow, and the other hybrids' 5 to 16% too wide. Oxides' gaps may be further off.", "relaxation_energies": "Missed. 20 were too large by 0.17 eV on average (53% of the measured mean), as an offset and not a factor, and the other hybrids' were larger still. In GaN about 0.07 eV of that comes from how the measured ones are defined. Changes within a host were good to 28%, and those over 0.1 eV had the right sign in 96% of pairs. Ten phonon energies were 37% too low, largely as they leave out the ions beyond the cell.", "light": "Missed. All 16 energies were too low, by 0.45 eV on average (17%; DD-r²SCAN's missed by 12% and HISS's by 11%) and by up to 1.3 in ZnO, though changes over 0.2 eV within a host all had the right sign. Ten widths in GaN were within 11% on average, but their order was unreliable.", "cross_sections": "Missed badly. 30 of 44 got a value. The 16 that release under three times their relaxation energy were off by a median factor of 10, and by up to 10⁵. The other 14 were off by a median factor of about 6,000, and by up to 10¹⁰ or more, nearly all too low, as were all 7 at attractive centres.", "barriers": "Missed. The cross-sections' own had a value for only 11, which missed by 0.02 eV on average, or as much as their size. Of the 16 classical barriers on the curves, 8 were under 0.1 eV, and the rest were 0.12 to 2.3 eV. So a high barrier or a small cross-section here doesn't show that the real capture is slow."}, "known_error": "A random sample, of 69 levels of 25 defects, was repeated in HSE06 in a cell about twice as large, at one k-point. In gaps over 2 eV the levels moved by 0.3% of the gap on average, the relaxation energies by 1.5% of their mean and the barriers by 5% of theirs. In narrower gaps those were 1.3%, 7% and 27%, the last mostly in a few cases. Cross-sections typically moved under twofold, but at worst by over 10⁵ (in Ge). By the later, fuller set of those repeats, about one in nine distances between the minima, and one in seven Huang–Rhys factors, moved by 10% or more. Searching 26 crossings in all coordinates changed their barriers by about 20% of their mean, and lowered 5 by over 0.1 eV. In a small cell, VASP's HSE06 repeated 172 sums of the two relaxation energies to 0.3% of their mean in the wider gaps, and to 0.5% in the narrower. In one more it ended in another electronic state, and was 55% higher. A barrier that rests on an extended curve is rough. Searching 61 defects again, with three times the random moves, found a lower state at 7 of their 183 stable charges (4%).", "definitions": "Q is the mass-weighted distance along the straight line from the higher charge's minimum (x = 0) to the lower's (x = 1). A charge's relaxation energy is its energy at the other's structure above its own minimum. Its phonon energy is from the cell's curvature along Q about that minimum, and its Huang–Rhys factor counts the phonons in its relaxation. A barrier on the curves is the least classical energy at which the two states meet, with the carrier at its band's edge. Tunnelling or a crossing off the line can make a real activation energy far lower, and a repulsive centre's field adds to it. Marcus's is (released − λ)²/4λ, for the mean relaxation energy λ, where the two are within twofold. A capture is inverted if it releases more than the final charge's relaxation energy. Light's energies are vertical ones, between the level and that band's edge. They're given where they lie in the gap and both charges keep the carrier on the defect, and don't show that it glows. A width is at half height, for a Gaussian. It takes one vibration along the line for all those in the cell, and so is narrower than they would give wherever soft and stiff ones both take part. A cross-section is for direct capture by many phonons alone, into one final structure, and is the coefficient over √(3kT/m), with the density-of-states mass. It leaves out capture through excited or hydrogen-like states, other vibrations, Auger capture and light, so a real one can be far larger. The carrier is taken to be in its band, though many oxides trap holes by themselves. A host's atom between the sites, with an empty site beside it, has sometimes just swung aside by about 1 Å, with its bonds whole. A small v is a vacancy.", "notes_with_values_in_HSE06_unless_they_name_another_method": ["Some of these results are doubtful; see the notes after them."], "band_gap_eV": {"HSE06": 5.59, "DD-r²SCAN": 6.65, "HISS": 6.62, "r²SCAN": 4.91}, "level_above_valence_band_eV": {"HSE06": 3.92, "DD-r²SCAN": 4.42, "HISS": 4.38, "r²SCAN": 3.4}, "distance_between_the_minima_u½Å": {"HSE06": 1.68, "DD-r²SCAN": 1.67, "HISS": 1.63, "r²SCAN": 1.71}, "longest_move_of_an_atom_Å": {"HSE06": 0.15, "DD-r²SCAN": 0.15, "HISS": 0.14, "r²SCAN": 0.15}, "part_of_each_relaxation_energy_from_ions_beyond_the_cell_eV": 0.2, "states": [{"charge": 2, "net_spin_μB": 0, "structure_in_HSE06": "One Zr lies on a 4-fold site of Al, with 5 N at 2.02 to 2.85 Å. One Ge lies on a 4-fold site of Al, with 4 N at 1.86 to 1.88 Å. Those two atoms are 3.23 Å apart.", "relaxation_energy_eV": {"HSE06": 0.73, "DD-r²SCAN": 0.78, "HISS": 0.8, "r²SCAN": 0.71}, "phonon_energy_meV": {"HSE06": 41, "DD-r²SCAN": 43, "HISS": 45, "r²SCAN": 39}, "Huang_Rhys_factor": {"HSE06": 15.0, "DD-r²SCAN": 15.0, "HISS": 15.0, "r²SCAN": 15.0}}, {"charge": 1, "net_spin_μB": 1, "structure_in_HSE06": "One Zr lies on a 4-fold site of Al, with 5 N at 2.04 to 2.71 Å. One Ge lies on a 4-fold site of Al, with 4 N at 1.85 to 1.89 Å. Those two atoms are 3.35 Å apart.", "relaxation_energy_eV": {"HSE06": 0.71, "DD-r²SCAN": 0.77, "HISS": 0.79, "r²SCAN": 0.68}, "phonon_energy_meV": {"HSE06": 39, "DD-r²SCAN": 41, "HISS": 43, "r²SCAN": 38}, "Huang_Rhys_factor": {"HSE06": 15.0, "DD-r²SCAN": 16.0, "HISS": 16.0, "r²SCAN": 15.0}}], "electron_capture": {"reaction": "Ge_Al–Zr_Al(+2) + e⁻ → Ge_Al–Zr_Al(+1)", "centre": "attractive", "energy_released_eV": {"HSE06": 1.68, "DD-r²SCAN": 2.22, "HISS": 2.23, "r²SCAN": 1.51}, "barrier_rests_on_an_extended_curve_in": "HSE06, DD-r²SCAN, HISS and r²SCAN", "Marcus's_barrier_eV": {"HSE06": 0.31, "DD-r²SCAN": 0.68, "HISS": 0.65, "r²SCAN": 0.23}, "emitted_light_eV": {"HSE06": 0.96, "DD-r²SCAN": 1.46, "HISS": 1.44, "r²SCAN": 0.82}, "its_width_at_0_K_eV": {"HSE06": 0.48, "DD-r²SCAN": 0.5, "HISS": 0.51, "r²SCAN": 0.47}, "absorbed_light_that_frees_the_carrier_eV": {"HSE06": 2.41, "DD-r²SCAN": 3.01, "HISS": 3.04, "r²SCAN": 2.22}, "doubts_on_the_cross_section": "An attractive centre often captures much faster through its hydrogen-like states.", "direct_multiphonon_cross_section_at_300_K_cm²": {"HSE06": 1.8e-16, "DD-r²SCAN": 3.6e-19, "HISS": 6.4e-19, "r²SCAN": 7.6e-16}, "its_range_among_the_hybrids_in_decades": 2.7, "in_HSE06": {"coupling_eV_per_u½Å": 0.038, "coupling_taken_at": "Ge_Al–Zr_Al(+1)", "Sommerfeld_factor_at_300_K": 22.0, "coefficient_at_300_K_cm³_per_s": 3.9e-09, "cross_section_cm²": {"150 K": 1.9e-16, "450 K": 2.7e-16}, "its_activation_energy_near_300_K_eV": 0.02}}, "hole_capture": {"reaction": "Ge_Al–Zr_Al(+1) + h⁺ → Ge_Al–Zr_Al(+2)", "centre": "repulsive", "energy_released_eV": {"HSE06": 3.92, "DD-r²SCAN": 4.42, "HISS": 4.38, "r²SCAN": 3.4}, "barrier_on_the_curves_eV": {"HSE06": "over 2.5", "DD-r²SCAN": "over 2.5", "HISS": "over 2.5", "r²SCAN": "over 2.5"}, "Marcus's_barrier_eV": {"HSE06": "over 2.5", "DD-r²SCAN": "over 2.5", "HISS": "over 2.5", "r²SCAN": "over 2.5"}, "emitted_light_eV": {"HSE06": 3.18, "DD-r²SCAN": 3.64, "HISS": 3.58, "r²SCAN": 2.69}, "its_width_at_0_K_eV": {"HSE06": 0.49, "DD-r²SCAN": 0.5, "HISS": 0.51, "r²SCAN": 0.48}, "absorbed_light_that_frees_the_carrier_eV": {"HSE06": 4.63, "DD-r²SCAN": 5.19, "HISS": 5.18, "r²SCAN": 4.08}, "doubts_on_the_cross_section": "In HSE06 the capture releases over three times its relaxation energy, where one vibration gives far too little, and other routes usually take over.", "direct_multiphonon_cross_section_at_300_K_cm²": {"HSE06": "under 1e-24", "DD-r²SCAN": "under 1e-24", "HISS": "under 1e-24", "r²SCAN": "under 1e-24"}, "in_HSE06": {"coupling_eV_per_u½Å": 0.001, "coupling_taken_at": "Ge_Al–Zr_Al(+2)", "Sommerfeld_factor_at_300_K": 0.0011}}, "agreement_between_methods": {"the_level_lies": {"in the gap's upper half": "HSE06, DD-r²SCAN, HISS and r²SCAN"}, "the_lower_barrier_on_the_curves_is": {"the electron's": "HSE06, DD-r²SCAN, HISS and r²SCAN"}, "the_electron's_capture_is": {"inverted": "HSE06, DD-r²SCAN, HISS and r²SCAN"}, "the_hole's_capture_is": {"inverted": "HSE06, DD-r²SCAN, HISS and r²SCAN"}, "range_of_λ_among_the_hybrids_as_percent_of_its_mean": 10}, "atoms_in_HSE06": {"orbital_that_takes_the_carrier": "By Löwdin's projections at x = 0.5 and one k-point, which can make like atoms differ, it has 69% on Zr1 (mostly d), and 2% on the half of the atoms that is furthest from the defect.", "bonds_and_near_distances_that_change_most_Å_from_+2_to_+1": ["N8–Zr1 2.846 → 2.709", "N4–Zr1 2.107 → 2.237", "N7–Zr1 2.026 → 2.138", "Al2–N7 1.884 → 1.841", "Al3–N7 1.884 → 1.841", "Al1–N7 1.923 → 1.884"], "columns": "atom | place at x = 0, in Å from the defect's middle | move to x = 1, in Å | moments at x = 0 and 1, in μB | Bader charges likewise", "nearest_atoms": ["Zr1 | 0.00 0.92 -1.33 | 0.00 0.09 -0.12 | 0.00 0.58 | 2.37 1.99", "Ge1 | 0.00 -0.92 1.33 | 0.00 0.03 -0.02 | 0.00 0.03 | 2.12 2.11", "N1 | 0.00 -0.89 3.19 | 0.00 -0.01 0.01 | 0.00 0.01 | -2.20 -2.22", "N2 | -1.53 -1.77 0.70 | 0.00 -0.01 0.01 | 0.00 0.00 | -2.20 -2.21", "N3 | 1.53 -1.77 0.70 | 0.00 -0.01 0.01 | 0.00 0.00 | -2.20 -2.21", "N4 | 0.00 0.88 0.78 | 0.00 0.00 0.01 | 0.00 0.03 | -2.06 -2.10", "N5 | -1.69 1.89 -1.84 | -0.09 0.02 -0.03 | 0.00 0.01 | -2.25 -2.31", "N6 | 1.69 1.89 -1.84 | 0.09 0.02 -0.03 | 0.00 0.01 | -2.25 -2.31", "N7 | 0.00 -1.04 -1.84 | 0.00 -0.05 0.01 | 0.00 0.04 | -2.25 -2.35", "N8 | 0.00 0.91 -4.17 | 0.00 0.00 0.02 | 0.00 0.01 | -2.47 -2.47", "Al1 | 0.00 -0.95 -3.76 | 0.00 -0.01 0.05 | 0.00 0.02 | 2.49 2.48", "Al2 | -1.59 -1.85 -1.23 | 0.02 0.01 0.01 | 0.00 0.01 | 2.48 2.48", "Al3 | 1.59 -1.85 -1.23 | -0.02 0.01 0.01 | 0.00 0.01 | 2.48 2.48"]}, "curves_in_HSE06": {"columns": "x | Q in u½Å | the cell's energy in eV above its own minimum, of Ge_Al–Zr_Al(+2) | of Ge_Al–Zr_Al(+1). Brackets mark a point that the curve leaves out, as one charge's electrons are changing their state there or before it, and a dash one that wasn't obtained.", "points": ["-2.04 | -3.43 | 2.611 | –", "-1.52 | -2.55 | 1.410 | –", "-1.01 | -1.70 | 0.610 | (1.964)", "-0.50 | -0.84 | 0.147 | 1.145", "0.00 | 0.00 | 0.000 | 0.514", "0.25 | 0.42 | 0.035 | 0.290", "0.50 | 0.84 | 0.137 | 0.129", "0.75 | 1.26 | 0.305 | 0.032", "1.00 | 1.68 | 0.535 | 0.000", "1.52 | 2.55 | 1.205 | 0.139", "2.08 | 3.50 | 2.192 | 0.597", "2.66 | 4.47 | 3.479 | 1.395", "3.28 | 5.51 | 5.123 | 2.594"]}, "host_crystal": {"primitive_cell_Å": ["3.1071 0.0000 0.0000", "-1.5536 2.6908 0.0000", "0.0000 0.0000 4.9789"], "supercell_matrix": [[-4, 0, 0], [1, -2, 2], [2, 5, 0]], "nearest_image_Å": 12.4, "means_over_directions_in_r²SCAN": {"optical_permittivity": 4.24, "static_permittivity": 8.23, "mean_longitudinal_optical_phonon_meV": 113}, "masses_of_one_band_and_valley_in_HSE06": {"electron": {"density_of_states": 0.3, "harmonic_mean": 0.3}, "hole": {"density_of_states": 1.6, "harmonic_mean": 0.64}}}, "notes_on_the_results": {"notes_with_values_in_HSE06_unless_they_name_another_method": ["Ge_Al–Zr_Al(+1) is never the lowest charge (a negative U), by at least 0.03 eV: +2 and 0 are equal at 3.89 eV from the valence band's edge.", "In the search for starts this pair at +2 lay above its separated parts at every Fermi level, so there it isn't bound, and would last only while they can't move."]}, "run_times": ["HSE06 relaxation and search for lower electronic states in our DFT code, 3 runs (160 atoms): 17 to 28 s each on one H100.", "HSE06 in our DFT code: both charges' relaxations, the points of both curves, and the searches for lower electronic states (160 atoms): 129 s on one H100.", "HSE06 relaxation of the perfect supercell, and band edges in the primitive cell, in our DFT code (160 atoms): 16 s on one H200.", "HSE06 electron–phonon couplings with the band edges in our DFT code (160 atoms): 109 s on one H100.", "DD-r²SCAN in our DFT code: both charges' relaxations, the points of both curves, and the searches for lower electronic states (160 atoms): 238 s on one H100.", "DD-r²SCAN relaxation of the perfect supercell, and band edges in the primitive cell, in our DFT code (160 atoms): 17 s on one H200.", "HISS in our DFT code: both charges' relaxations, the points of both curves, and the searches for lower electronic states (160 atoms): 219 s on one H100.", "HISS relaxation of the perfect supercell, and band edges in the primitive cell, in our DFT code (160 atoms): 34 s on one H200.", "r²SCAN in our DFT code: both charges' relaxations, the points of both curves, and the searches for lower electronic states (160 atoms): 452 s on 32 vCPUs (Intel Xeon 6975P-C).", "r²SCAN relaxation of the perfect supercell, and band edges in the primitive cell, in our DFT code (160 atoms): 12 s on one H200."]}